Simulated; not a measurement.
{"formula": "Sr3IrSn3", "space_group": "C2/m", "property": "relaxed structure and formation energy", "method": {"name": "r²SCAN", "program": "dft", "known_error": "On alloys and other crystals with few anions or none in our tests, it missed measured formation enthalpies by 0.05 eV per atom and volumes by 1.5% on average. Its competing phases and elements may have used any of our builds. Put on one zero, their energies agreed within 0.13 meV per atom in nine of ten, but about one magnetic run in fifty ended in another state."}, "notes": ["A learned potential took the relaxation's first steps, and DFT finished it. No distortion of lower symmetry was looked for, except any that an order of spins or orbitals brings, so the crystal may be unstable against one.", "The values with spin–orbit coupling rest on a further run, with no atom moved. All the others leave it out.", "The hull is built from a list of measured and predicted phases of these elements, in the same method. Most of those were relaxed by a learned potential and then loosely by DFT, which in a few left the potential's cell as it was.", "In our tests the cohesive energies of 22 transition metals missed by 0.4 eV per atom on average, and a compound carries its elements' errors in proportion.", "The states at the Fermi level are averaged over about 0.1 eV.", "A label such as Sr1 counts that element's sites, in the structure's order.", "The formation energy is relative to fcc Sr (ferromagnetic in r²SCAN, unlike the real metal; the moments lower that metal by about 8 meV per Sr atom), fcc Ir and grey Sn.", "Our list of phases has no other structure of this formula, so none was compared.", "r²SCAN puts grey tin, the reference for Sn, about 0.1 eV per atom too far below white tin, the metal (against the real difference in Mehl et al., arXiv:2010.07168). So a metal's formation energy can be about 0.1 eV too high for each Sn atom, as our fit to measured intermetallics also finds, with a wide scatter. That changes its energy above the hull only where elemental Sn is a competing phase."], "structure": {"cell": {"a": 11.922, "b": 4.778, "c": 15.804, "beta": 109.71}, "sites": [["Sr", "4i", 0.019, 0, 0.387], ["Sr", "4i", 0.0999, 0, 0.9188], ["Sr", "4i", 0.2436, 0, 0.2375], ["Ir", "4i", 0.2587, 0, 0.6088], ["Sn", "4i", 0.3276, 0, 0.4595], ["Sn", "4i", 0.389, 0, 0.9221], ["Sn", "4i", 0.4565, 0, 0.7566]], "relaxed_in": "r²SCAN", "before_relaxation": {"source": "a calculated one from the Alexandria database", "space_group": "C2/m", "cell": {"a": 11.92, "b": 4.799, "c": 15.884, "beta": 109.43}, "sites": [["Sr", "4i", 0.0186, 0, 0.3865], ["Sr", "4i", 0.0999, 0, 0.9182], ["Sr", "4i", 0.2434, 0, 0.2377], ["Ir", "4i", 0.2584, 0, 0.6096], ["Sn", "4i", 0.3292, 0, 0.4598], ["Sn", "4i", 0.3883, 0, 0.9225], ["Sn", "4i", 0.458, 0, 0.7569]]}}, "values": {"formation_energy_eV_per_atom": -0.687, "energy_above_hull_meV_per_atom": 23, "cohesive_energy_eV_per_atom": 3.87, "band_gap_eV": 0.0, "states_at_fermi_level_per_eV_per_atom": 0.53, "unenhanced_sommerfeld_coefficient_mJ_per_K2_per_mol_of_atoms": 1.24, "density_g_per_cm3": 6.36, "volume_Å3_per_atom": 30.27, "magnetic_order": "none", "formation_energy_with_spin_orbit_eV_per_atom": -0.685, "band_gap_with_spin_orbit_eV": 0.0, "states_at_fermi_level_with_spin_orbit_per_eV_per_atom": 0.52, "dimensions_of_bonding": 3, "is_polar": false, "nearest_neighbours_Å": {"Ir–Sn": 2.68, "Sn–Sn": 2.95, "Sr–Sn": 3.31, "Sr–Ir": 3.33}, "neighbours": {"Sr1": "4 Ir (1 at 3.33, 2 at 3.55 and 1 at 3.70 Å), 7 Sn (2 at 3.38, 3 at 3.46 and 2 at 3.74 Å) and 4 Sr (1 at 3.75, 2 at 4.10 and 1 at 4.13 Å)", "Sr2": "7 Sn at 3.43 to 3.50 Å and 6 Sr at 4.01 to 4.35 Å", "Sr3": "6 Sn at 3.31 to 3.55 Å, 2 Ir at 3.41 Å and 6 Sr at 4.01 to 4.29 Å", "Ir": "4 Sn (2 at 2.68, 1 at 2.70 and 1 at 2.75 Å) and 6 Sr at 3.33 to 3.70 Å", "Sn1": "3 Ir (2 at 2.68 and 1 at 2.75 Å), 6 Sr (1 at 3.31, 3 at 3.46 and 2 at 3.74 Å) and 2 Sn at 3.52 Å", "Sn2": "2 Sn at 2.95 and 2.98 Å (107° apart) and 7 Sr at 3.43 to 3.48 Å", "Sn3": "1 Ir at 2.70 Å, 1 Sn at 2.98 Å (Ir–Sn–Sn 110°) and 7 Sr at 3.38 to 3.55 Å"}, "lowest_mixture_of_other_formulas": [{"formula": "SrSn", "space_group": "Cmcm", "share_of_atoms": 0.619, "formation_energy_eV_per_atom": -0.795, "structure_is_from": "the Materials Project"}, {"formula": "Sr3Ir4Sn4", "space_group": "I-43m", "share_of_atoms": 0.262, "formation_energy_eV_per_atom": -0.583, "structure_is_from": "the Materials Project"}, {"formula": "Sr2Ir2Sn", "space_group": "C2/c", "share_of_atoms": 0.119, "formation_energy_eV_per_atom": -0.554, "structure_is_from": "OQMD"}], "energy_above_that_mixture_meV_per_atom": 23}, "notes_on_the_results": {"notes": ["The relaxed crystal is itself among the listed phases, one from Alexandria.", "No lower state came from starting with parallel or opposed spins."]}, "run_times": {"relaxation_and_ground_state": ["The learned potential PET-MAD, first guess at the structure, which DFT may not use (14 atoms): 18 s on 4 vCPUs (AMD EPYC).", "r²SCAN single point (14 atoms, 25 k-points, spin-polarised): 22 s on 4 vCPUs (AMD EPYC).", "r²SCAN single point, 12 runs: from 9 s (14 atoms, 120 k-points, light settings) to 40 s (28 atoms, 60 k-points, spin-polarised, light settings) on 16 vCPUs (AMD EPYC), summing to 4.0 min.", "r²SCAN relaxation (14 atoms, 120 k-points, 6 steps): 25 s on 16 vCPUs (AMD EPYC).", "r²SCAN single point with band energies (14 atoms, 120 k-points, bands at 168 k-points): 29 s on 16 vCPUs (AMD EPYC).", "r²SCAN single point with density of states (14 atoms, 54 k-points, 432-point k-mesh for the density of states): 20 s on 16 vCPUs (AMD EPYC).", "r²SCAN+SOC single point with density of states (14 atoms, 54 k-points, 432-point k-mesh for the density of states): 80 s on 16 vCPUs (AMD EPYC).", "Together these used 1.8 vCPU-hours."]}}